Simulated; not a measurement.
{"what": "the W 4f and O 1s XPS lines at a defect", "defect": "interstitial H", "place": "1.2 Å from the electrode's outer plane at interface 1", "stack": "amorphous HfO₂ between W(110) electrodes with 6.2 more O per nm²", "series": ["XPS lines: Interstitials at interface 1, in a stack of amorphous HfO₂ between W(110) electrodes with 6.2 more O per nm², by the element", "XPS lines: Interstitial H at the interface, for amorphous HfO₂ between electrodes, by the electrode"], "model": "The clean cell has 250 atoms and an area of 114 Å², with sides of 10.4 and 11.0 Å. It repeats the electrode and the oxide with no vacuum, so it's a shorted capacitor with two interfaces, whose outer planes of metal are 19.9 Å apart. The electrode is 5 atomic planes of bcc W(110). It has r²SCAN's lattice. The oxide has 7 O atoms beyond its formula for each interface. So thin a glass lies partly in layers along the electrodes. The learned potential PET-MAD melted the oxide and cooled it over 19 ps to its bulk's density, with springs that kept the electrode whole and the layers from mixing. r²SCAN took the lowest of 3 such stacks, tried 28 local disturbances on it (none of the last round lowered it by over 0.06 eV), and relaxed its atoms and period. It is one model, and a real interface has many structures. A barrier comes from a straight line through the oxide's inner potentials, extended towards the metal, though in a glass they can bend. ", "method": "XPS binding energies by ΔSCF in VASP 6.6.1, with plane waves to 420 eV and PAW potentials, in the meta-GGA r²SCAN, the meta-GGA LAK and the GGA PBEsol, each self-consistent. A binding energy is the total energy with one core electron taken from one atom, less the ground state's, with the atoms held. The valence electrons relax about the hole. The hole is spherical and has no spin, and the other core electrons are frozen, so there are no multiplets, spin–orbit splittings, satellites or widths. The structures were relaxed beforehand in our DFT code's r²SCAN. The runs have the one k-point (¼, ¼, 0), 0.2 eV of Gaussian smearing and no spin. The electron goes to the Fermi level, so the cell stays neutral. The hole's periodic images are removed by this study's own model of a Gaussian charge between grounded plates, with the oxide's calculated optical permittivity. The metal's electrons screen the hole, partly on its own atom, whose gain is counted in the bands within about 1 eV of the Fermi level. Holes are made only in the metal and within about 5.5 Å of it, since in so small a cell a further one and its images can pull the oxide's conduction band down to the Fermi level. The defect has the lowest form that a search found near its site, from starts that were built by rule or proposed by learned potentials. It's named as it was built, and its bonds show what it became. Only a few of the added and near atoms have a hole. Most near ones were picked for a bond to an added atom or for the largest change of their potential in our DFT code, so they aren't typical. The Fermi level sets its charge. Its own images are removed by that model too, with the static permittivity and a charge that is fitted to the far atoms' levels. The PAW files are H, Hf_sv_GW, O and W_sv_GW. Where mixing didn't settle, a run went on by direct minimisation, and any error from FEXCP is that first try's.", "known_errors": "Against measurements, this study's HSE06 values (r²SCAN's at metals) were off on average by 0.32 eV (28.4%) in 55 shifts of atoms at interfaces or defects (with the right sign in 50 of the 51 of 0.3 eV or more), 0.33 eV (12.1%) in 16 shifts between layers (with the right sign in 16 of the 16 of 0.3 eV or more) and 0.42 eV (42% of a typical shift of 1 eV) in 38 lines counted from another element's or from a metal's Fermi level. Our marks are 25% with nine right signs in ten for each of the first two groups, and 0.5 eV for the third. By those, the first misses. Without GeO₂'s values, whose miss led us to change Ge's PAW file, the first group was 0.29 eV (26.6%) off, and the first misses. 49 more measured values have no calculated one. A measured peak's assignment to a bonding is itself often inferred, and some were measured on another shell, as Ga's and Ge's 3d. Of the shifts in the first two groups, W's 3 were 0.08 eV (22%) off, too small; O's 12 were 0.50 eV (32.1%) off. As a test of the frozen core, HSE06's shifts between gas molecules were set against all-electron ΔSCF in PySCF: W 4f was, in one shift, 0.20 eV (5%) too large; O 1s was, on average over 15 shifts, 0.02 eV (1%) off. The oxide's binding energies include this model's interface dipole, and are probably too high: against 18 measurements, such stacks' barriers for electrons in our DFT code's HSE06 were 0.8 eV off on average (25%) with oxidised interfaces and 1.3 eV (42%) with stoichiometric ones, mostly too low. In r²SCAN, in two stacks on Ru, a 4 × 4 mesh of k-points lowered the metal's line by 0.12 to 0.13 eV, which can be most of a metal atom's shift, and six of the oxide's by up to 0.06 eV (6% of a shift of 1 eV). In four stacks, twice the area moved eight of the oxide's lines by −0.07 to +0.12 eV. It raised most those whose hole draws part of an electron into the oxide, as happens where the barrier is low. ", "conventions": "A shift is positive where the binding energy is higher, and counts from a layer's mean line in the clean stack: W 4f from that of the electrode and O 1s from that of the amorphous HfO₂. A mean line is that of the layer's regular inner atoms, with their mean initial state and the mean screening of up to three of them. In the oxide they are those 3 to 5.5 Å from the metal, which screens them more than it would a thick film, and so unevenly that this zero is uncertain by a few tenths of an eV. A shift's initial-state part is that of the core's Kohn–Sham level in the ground state, and its final-state part is the rest, which comes from how the hole is screened. Each binding energy is calculated as a difference from the same line in a gas, and put on an absolute scale by the measured W 4f₇/₂ at 37.92 eV in W(CO)₆ (as given in Chen, Lawrence Berkeley Laboratory preprint LBL-11443, 1980) and O 1s at 539.9 eV in H₂O (as given in Huang, J. Chem. Theory Comput., 20, 7990, 2024). A shift uses no measured value. Bader charges are our DFT code's, in r²SCAN, without the hole. Atoms keep their numbers in the clean stack. A depth counts from the plane that divides two layers, which an interface's own atoms can lie on either side of. Added atoms follow the last. A change is an atom's binding energy with the defect, less its own in the clean stack. Places in Å count from the defect's centre, with z across the layers.", "mean_lines_of_the_clean_stack": [{"line": "W 4f", "layer": "electrode", "inner_atoms": 16, "of_which_a_hole_counts_in_the_mean": 1, "shift_eV": "the zero", "W 4f₇/₂ binding energy from the Fermi level, eV": {"r²SCAN": 31.08, "LAK": 31.16, "PBEsol": 31.13}, "standard_deviation_of_their_initial_state_shifts_in_PBEsol_eV": 0.02}, {"line": "O 1s", "layer": "amorphous HfO₂", "inner_atoms": 36, "of_which_a_hole_counts_in_the_mean": 3, "shift_eV": "the zero", "O 1s binding energy from the Fermi level, eV": {"r²SCAN": 531.19, "LAK": 531.17, "PBEsol": 531.28}, "standard_deviation_of_their_initial_state_shifts_in_PBEsol_eV": 0.21, "part of the line that is screening by the other layers, in the continuum model, eV": -0.31}], "the_same_atoms_in_the_clean_stack": [{"atom": "W68", "place": "in the electrode's outer plane at interface 1", "bonds_angstrom": {"O117": 2.138, "O121": 2.147, "W75": 2.645, "W72": 2.645, "W56": 2.739, "W51": 2.773, "W55": 3.087, "W73": 3.19, "W52": 3.249}, "bader_charge": 0.55, "W 4f shift, eV": {"r²SCAN": 0.36, "LAK": 0.36, "PBEsol": 0.32}, "parts_of_PBEsol's_shift_eV": {"initial_state": 0.45, "final_state": -0.13}, "W 4f₇/₂ binding energy from the Fermi level, eV": {"r²SCAN": 31.44, "LAK": 31.52, "PBEsol": 31.45}}, {"atom": "O134", "place": "1.5 Å outside the electrode's outer plane at interface 1", "bonds_angstrom": {"W76": 2.164, "W72": 2.179, "Hf159": 2.22, "W79": 2.331, "Hf223": 2.516}, "bader_charge": -1.3, "O 1s shift, eV": {"r²SCAN": 0.0, "LAK": -0.06, "PBEsol": 0.13}, "parts_of_PBEsol's_shift_eV": {"initial_state": 0.94, "final_state": -0.81}, "O 1s binding energy from the Fermi level, eV": {"r²SCAN": 531.19, "LAK": 531.12, "PBEsol": 531.4}}], "with_the_defect": [{"place": "1.2 Å outside the electrode's outer plane at interface 1", "new_bonds_angstrom": {"W68–H251": 1.85, "W72–H251": 1.9, "O125–Hf146": 2.79}, "broken_bonds_angstrom": {"W79–O134": 2.77}, "atoms_with_a_hole": [{"atom": "W68", "which": "bonded to the added H", "place": "in the electrode's outer plane at interface 1", "bonds_angstrom": {"H251": 1.854, "O117": 2.137, "O121": 2.178, "W75": 2.696, "W56": 2.741, "W51": 2.813, "W55": 3.085, "W73": 3.146, "W52": 3.29}, "bader_charge": 0.71, "W 4f shift, eV": {"r²SCAN": 0.46, "LAK": 0.48, "PBEsol": 0.41}, "parts_of_PBEsol's_shift_eV": {"initial_state": 0.49, "final_state": -0.08}, "W 4f₇/₂ binding energy from the Fermi level, eV": {"r²SCAN": 31.54, "LAK": 31.64, "PBEsol": 31.54}, "change_eV": {"r²SCAN": 0.1, "LAK": 0.11, "PBEsol": 0.09}, "parts_of_PBEsol's_change_eV": {"initial_state": 0.04, "final_state": 0.05}}, {"atom": "O134", "which": "2.9 Å from the defect's centre", "place": "1.7 Å into the amorphous HfO₂ from the electrode's outer plane at interface 1", "bonds_angstrom": {"Hf159": 2.104, "W76": 2.137, "Hf223": 2.255, "W72": 2.279}, "bader_charge": -1.31, "O 1s shift, eV": {"r²SCAN": -0.22, "LAK": -0.26, "PBEsol": -0.11}, "parts_of_PBEsol's_shift_eV": {"initial_state": 0.5, "final_state": -0.61}, "O 1s binding energy from the Fermi level, eV": {"r²SCAN": 530.98, "LAK": 530.92, "PBEsol": 531.16}, "its_gain_of_electrons_with_the_hole_in_r²SCAN": -0.01, "change_eV": {"r²SCAN": -0.21, "LAK": -0.2, "PBEsol": -0.24}, "parts_of_PBEsol's_change_eV": {"initial_state": -0.43, "final_state": 0.19}}], "near_atoms_angstrom": {"H251": [0.0, 0.0, 0.0], "W68": [-0.62, 1.26, -1.22], "W72": [-0.38, -1.41, -1.22], "W75": [2.02, 0.68, -1.24], "O121": [-2.13, 1.27, 0.35], "O110": [2.43, -0.62, 0.37], "O237": [-2.18, -1.68, 0.0], "O134": [0.16, -2.86, 0.44], "O117": [-0.08, 2.9, 0.04], "O172": [-0.07, 1.78, 2.36], "W79": [2.24, -2.01, -1.17], "O175": [2.47, 2.19, 0.13], "O240": [-0.34, -1.37, 3.07], "Hf159": [-1.45, -2.56, 1.77], "W73": [-3.13, -0.61, -1.53], "W55": [0.78, -0.32, -3.47], "Hf219": [0.67, 0.38, 3.62]}, "PBEsol's initial-state changes of the near atoms' lines, with no hole, eV": {"W68 4f": 0.04, "W72 4f": 0.12, "W75 4f": 0.0, "O121 1s": 0.0, "O110 1s": -0.04, "O237 1s": -0.09, "O134 1s": -0.43, "O117 1s": -0.05, "O172 1s": -0.03, "W79 4f": -0.23, "O175 1s": -0.16, "O240 1s": 0.1, "Hf159 4f": -0.21, "W73 4f": 0.01, "W55 4f": 0.02, "Hf219 4f": 0.04}}], "agreement_of_the_functionals_on_the_changes": {"margin": 0.1, "all methods": {"on_each_atom's_sign": {"agree": 1, "disagree": 0, "too_close_to_tell": 1}, "on_each_pair's_order": {"agree": 1, "disagree": 0}}, "LAK against r²SCAN": {"on_each_atom's_sign": {"agree": 1, "disagree": 0, "too_close_to_tell": 1}, "on_each_pair's_order": {"agree": 1, "disagree": 0}, "mean_difference": 0.01, "mean_absolute_difference_as_percent_of_the_mean_size": 6.5, "mean_absolute_difference_in_changes_between_atoms_as_percent_of_their_mean_size": 0.0}, "PBEsol against r²SCAN": {"on_each_atom's_sign": {"agree": 1, "disagree": 0, "too_close_to_tell": 1}, "on_each_pair's_order": {"agree": 1, "disagree": 0}, "mean_difference": -0.02, "mean_absolute_difference_as_percent_of_the_mean_size": 12.9, "mean_absolute_difference_in_changes_between_atoms_as_percent_of_their_mean_size": 6.5}}, "median minutes for one hole on 32 CPUs, with each functional starting from the last one's orbitals": {"PBEsol": 15.5, "r²SCAN": 11.0, "LAK": 14.5}, "run_times": ["single points of the ground state in VASP, in PBEsol, then r²SCAN, then LAK, 2 runs (250 to 251 atoms): 1,561 to 3,069 s each on 32 vCPUs (AMD EPYC).", "single points with a core hole in VASP, in PBEsol, then r²SCAN, then LAK, 8 runs (250 to 251 atoms): 2,026 to 5,276 s each on 32 vCPUs (AMD EPYC, Intel Xeon)."]}